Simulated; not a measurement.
{"formula": "Sn2(OH)2Cl6·5H2O", "space_group": "C2/c", "property": "spin–orbit splittings at the band edges", "method": {"name": "r²SCAN with spin–orbit coupling", "program": "dft", "known_error": "In our tests on 11 semiconductors with no atom heavier than tellurium, r²SCAN's split-off energies were typically 5% under the measured ones (in Carrier and Wei, arXiv:cond-mat/0403409), while its gaps are usually too narrow, and its spin splittings have had only one test against measurement (Sakano et al., arXiv:1205.3005)."}, "notes": ["The bands, and so the gap, were made self-consistent with spin–orbit coupling, with no atom moved.", "The crystal has an inversion, which with time reversal keeps every level twofold, so no band's spins are split.", "Coordinates of k are in the reciprocal axes of the conventional cell.", "The remaining notes are on the crystal's structure and ground state.", "In a crystal of molecules, the gap in r²SCAN+rVV10 was typically 35 to 45% narrower than by G₀W₀ in our tests."], "values": {"r²SCAN_gap_without_the_coupling_eV": 4.07, "r²SCAN_gap_with_the_coupling_eV": 4.07, "valence_top_at": "near k = (0.46, 0.49, −0.08)", "conduction_bottom_at": "Γ", "valence_spin_splitting_meV": 0, "valence_spin_splitting_coefficient_α_eV_Å": 0, "conduction_spin_splitting_meV": 0, "conduction_spin_splitting_coefficient_α_eV_Å": 0}, "structure": {"cell": {"a": 12.204, "b": 7.137, "c": 16.81, "beta": 94.28}, "sites": [["Sn", "8f", 0.218, 0.1419, 0.0827], ["O", "4e", 0, 0.912, 0.25], ["O", "8f", 0.0533, 0.1895, 0.0347], ["O", "8f", 0.1008, 0.1044, 0.3742], ["O", "8f", 0.2469, 0.0958, 0.9637], ["H", "8f", 0.0098, 0.1691, 0.4309], ["H", "8f", 0.0377, 0.2862, 0.9947], ["H", "8f", 0.0504, 0.1697, 0.7245], ["H", "8f", 0.0679, 0.0361, 0.3271], ["H", "8f", 0.138, 0.2117, 0.3534], ["H", "8f", 0.1951, 0.016, 0.9303], ["Cl", "8f", 0.0905, 0.4285, 0.8799], ["Cl", "8f", 0.1598, 0.1731, 0.6035], ["Cl", "8f", 0.1778, 0.2818, 0.2048]], "relaxed_in": "r²SCAN+rVV10", "starting_structure": "a calculated one from the Materials Project"}, "ground_state": {"method": "r²SCAN+rVV10", "program": "dft", "energy_above_hull_meV_per_atom": 6, "magnetic_order": "none"}, "notes_on_the_results": {"notes": ["Without the coupling, neither edge is a threefold level that lies clear of the other bands, so no split-off energy is given."]}, "run_times": {"this_property": ["r²SCAN single point, 2 runs (54 atoms): 12 s (16 k-points) and 37 s (54 k-points) on 16 vCPUs (Intel Xeon).", "r²SCAN single point with band energies, 2 runs (54 atoms, 16 k-points): 20 s (bands at 12 k-points) and 31 s (bands at 27 k-points) on 16 vCPUs (Intel Xeon).", "r²SCAN+SOC single point with band energies (54 atoms, 16 k-points, with a search for the band edges over many further k-points): 27 s on 16 vCPUs (Intel Xeon).", "Together these used 34 vCPU-minutes."]}}